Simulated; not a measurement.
{"formula": "BaLa2Cr2TiO9", "space_group": "Cmmm", "property": "surface energy and band edges", "of": {"face": "(1 1 0)", "terminations": ["CrO2, with La at 0.83 Å beneath it as cut", "BaO, with CrO2 at 0.91 Å beneath it as cut"]}, "method": {"name": "r²SCAN+U (U = 1 eV on Cr and 1.4 eV on Ti) on a slab, with HSE06 for the band edges that are marked so", "program": "dft", "known_error": "Magnets with a gap are untested, and on ten faces of other crystals ionisation energies were on average 0.8 eV too low in r²SCAN and 0.4 eV off in HSE06, and up to 1.7 and 1.1 too low. No slab in those tests had a U."}, "notes": ["The slab was started in the crystal's magnetic order, and no other was tried at the face.", "The band edges are the crystal's own, and leave out the face's states in the gap, which either side may hold.", "The moments are sizes, for each element's outermost atoms, however deep those lie. Each is within a sphere whose radius is about 0.4 of its atom's shortest bond, so a change in that bond at the face changes the value by that alone.", "The slab's two sides differ, so its energy and stress are their means, and any pair of numbers is in the order of the terminations.", "With a U, the d or f electrons at a face may have several states, and no other was sought.", "The slab is bare and stoichiometric. A learned potential (PET-OMat) chose its cut and starting positions, from which r²SCAN+U relaxed it, with its middle held. A reconstruction may have been missed.", "The remaining notes are on the crystal's structure and ground state.", "In our tests on oxides, the gap in r²SCAN with a U missed measured ones by 0.5 eV on average, and was about as often too wide as too narrow.", "r²SCAN+U can choose the wrong magnetic order, or give one to a crystal that really has none."], "caution": "Some of these results are doubtful; see the notes after them.", "structure": {"cell": {"a": 5.571, "b": 16.546, "c": 3.916}, "sites": [["Ba", "2a", 0, 0, 0], ["La", "4i", 0, 0.329, 0], ["Cr", "4j", 0, 0.1672, 0.5], ["Ti", "2c", 0.5, 0, 0.5], ["O", "2b", 0.5, 0, 0], ["O", "4f", 0.25, 0.25, 0.5], ["O", "4i", 0, 0.1738, 0], ["O", "8q", 0.2375, 0.4135, 0.5]], "relaxed_in": "r²SCAN+U (U = 1 eV on Cr and 1.4 eV on Ti)", "starting_structure": "a calculated one from the Materials Project", "slab": {"atoms": 90, "thickness_A": 15.8, "surface_cell": {"a": 7.83, "b": 8.73, "gamma": 90.0}}}, "values": {"mean_surface_energy_J_per_m2": 1.56, "ionisation_energy_eV": [4.98, 2.82], "electron_affinity_eV": [2.66, 0.49], "ionisation_energy_hse06_eV": [5.78, 3.6], "electron_affinity_hse06_eV": [2.3, 0.12], "empty_surface_states_below_conduction_bottom_eV": 0.45, "mean_tensile_surface_stress_averaged_over_directions_N_per_m": 0.7, "outer_atoms_move_out_from_slab_middle_A": [{"Cr": -0.16, "O": {"least": -0.14, "greatest": 0.05}}, {"O": -0.41, "Ba": -0.14}], "moment_within_spheres_of_topmost_atoms_μB": [{"Cr": 2.21}, {"Cr": 2.2}], "their_moment_within_spheres_in_the_crystal_μB": [{"Cr": 2.34}, {"Cr": 2.34}]}, "ground_state": {"method": "r²SCAN+U", "program": "dft", "energy_above_hull_meV_per_atom": 19, "magnetic_order": "antiferromagnetic"}, "notes_on_the_results": {"notes": ["Relaxed in a learned potential, the crystal itself gains a little by distorting, which may have lowered this surface energy by up to 0.13 J/m².", "The lowest of the face's empty states lies only 0.95 eV under the lower of the two vacuum levels. If it's on that side, it may reach well outside the face.", "The cut breaks 17.6 Ba–O (2.79 to 2.88 Å), 11.7 La–O (2.74 to 2.79 Å) and 8.8 Cr–O (1.95 to 1.98 Å) bonds per nm², for the two new faces together.", "Another cut of this face gives 1.52 J/m²."]}, "run_times": {"this_property": ["The learned potential PET-OMat, first guess at the structure, which DFT may not use (30 atoms): 11 s on 4 vCPUs (AMD EPYC).", "The learned potential PET-OMat, screening and relaxations of candidate slabs, 8 runs: from 11 s (at most 96 atoms) to 8.4 min (at most 200 atoms, 7 faces) on 16 vCPUs, summing to 25 min.", "r²SCAN+U single point, 26 runs (spin-polarised): from 13 s (30 atoms, 42 k-points) to 27 min (90 atoms, 100 k-points, cell with vacuum) on 16 vCPUs, summing to 2.1 h.", "r²SCAN+U single point, 5 runs (spin-polarised, cell with vacuum): from 21 min (150 atoms, 30 k-points) to 50 min (180 atoms, 28 k-points) on 32 vCPUs (AMD EPYC), summing to 2.7 h.", "r²SCAN+U relaxation in a fixed cell, 6 runs (spin-polarised, cell with vacuum): from 98 s (60 atoms, 6 k-points, 8 steps) to 12 min (180 atoms, 4 k-points, 8 steps) on 16 vCPUs (AMD EPYC), summing to 25 min.", "r²SCAN+U single point with band energies, 4 runs (spin-polarised): from 15 s (30 atoms, 36 k-points, bands at 1 k-point) to 19 min (180 atoms, 6 k-points, bands at 17 k-points, cell with vacuum) on 16 vCPUs (AMD EPYC), summing to 27 min.", "HSE06 single point with band energies (30 atoms, 36 k-points, bands at 1 k-point, spin-polarised): 91 s on 16 vCPUs (AMD EPYC).", "HSE06 single point, 3 runs (spin-polarised, cell with vacuum): from 2.7 min (60 atoms, 4 k-points) to 6.1 min (120 atoms, 2 k-points) on 16 vCPUs (AMD EPYC), summing to 12 min.", "Together these used 144 vCPU-hours.", "These runs were for 8 cuts of its faces together."]}}